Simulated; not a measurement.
{"formula": "ScCoAl4", "space_group": "Pmma", "property": "relaxed structure and formation energy", "method": {"name": "r²SCAN", "program": "dft", "known_error": "On alloys and other crystals with few anions or none in our tests, it missed measured formation enthalpies by 0.05 eV per atom and volumes by 1.5% on average. Its competing phases and elements may have used any of our builds. Put on one zero, their energies agreed within 0.13 meV per atom in nine of ten, but about one magnetic run in fifty ended in another state."}, "notes": ["A learned potential took the relaxation's first steps, and DFT finished it. No distortion of lower symmetry was looked for, except any that an order of spins or orbitals brings, so the crystal may be unstable against one.", "The hull is built from a list of measured and predicted phases of these elements, in the same method. Most of those were relaxed by a learned potential and then loosely by DFT, which in a few left the potential's cell as it was.", "In our tests the cohesive energies of 22 transition metals missed by 0.4 eV per atom on average, and a compound carries its elements' errors in proportion.", "The states at the Fermi level are averaged over about 0.1 eV.", "A label such as Al1 counts that element's sites, in the structure's order.", "The formation energy is relative to hcp Sc (ferromagnetic in r²SCAN, unlike the real metal; the moments lower that metal by about 40 meV per Sc atom), ferromagnetic fcc Co (lower in r²SCAN than its usual form) and fcc Al.", "Our list of phases has no other structure of this formula, so none was compared.", "r²SCAN puts the magnetic metals Cr, Fe and Co too low in energy beside many of their compounds, so one that has been made can seem unstable, most of all where that element is among its competing phases. In our tests, the formation energies of CoSb, Co₂P, Zr₂Co, HfCo₂, FeGe, FeSi and Cr₃Si lay about 0.1 to 0.2 eV per atom above measured ones, but those of Pt's alloys with Cr or Fe (CrPt₃, FePt, FePt₃ and Fe₃Pt) lay about as far below."], "values": {"formation_energy_eV_per_atom": -0.461, "energy_above_hull_meV_per_atom": 66, "cohesive_energy_eV_per_atom": 4.31, "band_gap_eV": 0.0, "states_at_fermi_level_per_eV_per_atom": 0.33, "unenhanced_sommerfeld_coefficient_mJ_per_K2_per_mol_of_atoms": 0.78, "density_g_per_cm3": 3.7, "volume_Å3_per_atom": 15.85, "magnetic_order": "none", "dimensions_of_bonding": 3, "is_polar": false, "nearest_neighbours_Å": {"Co–Al": 2.28, "Sc–Co": 2.67}, "neighbours": {"Sc": "1 Co at 2.67 Å and 12 Al at 2.94 to 3.15 Å", "Co": "8 Al (2 at 2.28, 4 at 2.49 and 2 at 2.53 Å) and 1 Sc at 2.67 Å", "Al1": "2 Co at 2.28 Å (180° apart), 8 Al (4 at 2.73 and 4 at 2.84 Å) and 2 Sc at 3.15 Å [cuboctahedron]", "Al2": "2 Co at 2.53 Å, 8 Al (2 at 2.71, 4 at 2.73 and 2 at 2.92 Å) and 2 Sc at 2.94 Å [distorted cuboctahedron]", "Al3": "2 Co at 2.49 Å, 6 Al at 2.67 to 2.92 Å and 4 Sc (2 at 3.08 and 2 at 3.12 Å)"}, "shortest_distances_of_other_pairs_Å": {"Sc–Sc": 3.89, "Co–Co": 3.89}, "lowest_mixture_of_other_formulas": [{"formula": "Sc2Co3Al9", "space_group": "Cmcm", "share_of_atoms": 0.778, "formation_energy_eV_per_atom": -0.539, "structure_is_from": "the Materials Project"}, {"formula": "ScAl3", "space_group": "Pm-3m", "share_of_atoms": 0.222, "formation_energy_eV_per_atom": -0.481, "structure_is_from": "the Materials Project"}], "energy_above_that_mixture_meV_per_atom": 66}, "structure": {"cell": {"a": 7.532, "b": 3.892, "c": 6.49}, "sites": [["Sc", "2e", 0.25, 0, 0.3898], ["Co", "2e", 0.25, 0, 0.8016], ["Al", "2a", 0, 0, 0], ["Al", "2f", 0.25, 0.5, 0.0498], ["Al", "4j", 0.0671, 0.5, 0.6902]], "relaxed_in": "r²SCAN", "before_relaxation": {"source": "a calculated one from the Alexandria database", "space_group": "Pmma", "cell": {"a": 7.585, "b": 3.903, "c": 6.535}, "sites": [["Sc", "2e", 0.25, 0, 0.3898], ["Co", "2e", 0.25, 0, 0.8005], ["Al", "2a", 0, 0, 0], ["Al", "2f", 0.25, 0.5, 0.0519], ["Al", "4j", 0.0659, 0.5, 0.6894]]}}, "notes_on_the_results": {"notes": ["No lower state came from starting with parallel or opposed spins."]}, "run_times": {"relaxation_and_ground_state": ["The learned potential PET-OMat, first guess at the structure, which DFT may not use (12 atoms): 11 s on 4 vCPUs (AMD EPYC).", "r²SCAN single point, 7 runs (12 atoms): from 9 s (54 k-points, spin-polarised) to 35 s (168 k-points, spin-polarised, light settings) on 4 vCPUs (AMD EPYC), summing to 2.1 min.", "r²SCAN single point, 5 runs: from 9 s (12 atoms, 480 k-points) to 16 s (24 atoms, 96 k-points, spin-polarised, light settings) on 16 vCPUs (AMD EPYC), summing to 60 s.", "r²SCAN relaxation (12 atoms, 224 k-points, 5 steps): 10 s on 16 vCPUs (AMD EPYC).", "r²SCAN single point with band energies (12 atoms, 240 k-points, bands at 204 k-points): 8 s on 16 vCPUs (AMD EPYC).", "Together these used 30 vCPU-minutes."]}}